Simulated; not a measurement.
{"material": "amorphous Al₅₄La₃₉Ta₇ oxide", "family": "amorphous high-κ oxides", "design": {"base": "Al", "second": "Ta", "second_percent": 7, "third": "La", "third_percent": 39, "fourth": null, "fourth_percent": 0, "nitrogen": 0}, "nominal_atomic_percent": {"Al": 21.01, "La": 15.18, "O": 61.09, "Ta": 2.72}, "method": "One cell of this glass, which learned potentials quenched from the melt and DFT then relaxed. One cell's values scatter about the glass's. Springs kept the hot anions from pairing. So fast a quench leaves more disorder than a real glass has, and the composition may really crystallise or unmix. VASP then calculated the cells in r²SCAN+rVV10 at one k-point, without spin. A cell counts as relaxed if no force is over 0.15 eV/Å. A learned potential proposes how the ions follow a strain or a field, and directions in which it slides are pinned. That can leave one cell's modulus a fifth too high. The moduli are Voigt's averages, an upper bound. Neighbours are counted within 1.32 times the cation's usual distance to its three nearest anions, and their means are over the cations. The mean bond length averages each kind of bond's median. The formation energy is from the elements' crystals and molecules, whose runs had their own cutoff and k-meshes, with no correction. The electrons' responses are plain r²SCAN's. The spectrum is of independent electrons on a finer mesh, with the empty bands raised by HSE06's shift. Tauc's line is fitted where α is 30,000 to 200,000 per cm, and no gap is given where it ends well below the cells' lowest transitions. The index is at 633 nm, from ε∞ in a finite field, with that spectrum's dispersion.", "check_against_measurements": {"summary": "Against measurements on dense films and bulk glasses of oxides and oxynitrides, this method's mean error, and its root-mean-square error in a change, were: density 1% low and 5% (45 cases); Young's modulus 18% low and 21% (29 cases); index 1% high and 3% (34 cases); dielectric constant κ 3% low and 37% (76 cases); Tauc gap 13% low and 23% (31 cases, and 1 with no value). Over amorphous materials of all sorts, they were 1% high and 2% for 50 bond lengths, and 1% high and 13% for 53 coordination numbers. No formation energy or thermal conductivity was compared.", "properties": {"density": {"bar": "met", "least_change_taken_as_resolved": "12%"}, "Young's modulus": {"bar": "missed, with an error in a change of 21% (23% among films), against a bar of 11% and 64% for predicting no change", "least_change_taken_as_resolved": "26%"}, "refractive index": {"bar": "missed, with an error in a change of 4.1% among films, against a bar of 3.5% and 19% for predicting no change", "least_change_taken_as_resolved": "7%"}, "dielectric constant κ": {"bar": "missed, with an error in a change of 37% (45% among films), against a bar of 15% and 90% for predicting no change", "least_change_taken_as_resolved": "57%"}, "Tauc gap": {"bar": "missed, with an error in a change of 23%, against a bar of 9% and 39% for predicting no change", "least_change_taken_as_resolved": "26%"}, "mean bond length": {"bar": "missed, with an error in a change of 2.7% among films, against a bar of 2% and 22% for predicting no change", "least_change_taken_as_resolved": "4%"}, "mean coordination number": {"bar": "missed, with an error in a change of 13% (15% among films), against a bar of 10% and 69% for predicting no change", "least_change_taken_as_resolved": "17%"}}}, "known_limit": "In the comparison with measurements, five of nine films with much La or Zr had a calculated κ of 1.6 to 1.8 times the measured one, though two of LaLuO₃ had a third too little. So a rise in κ that comes from adding either may not be real.", "atoms_in_the_cell": {"Al": 20, "La": 15, "O": 60, "Ta": 3}, "density_g_per_cm3": 5.138, "youngs_modulus_gpa": 91.731, "mean_coordination": 5.474, "mean_bond_length_angstrom": 2.169, "formation_energy_ev_per_atom": -3.46, "static_dielectric_constant": 16.197, "refractive_index": 1.883, "tauc_gap_ev": 5.644, "bulk_modulus_gpa": 91.432, "shear_modulus_gpa": 34.413, "electronic_dielectric_constant": 3.46, "hse06_gap_between_levels_at_gamma_ev": 5.386, "failures": [], "structure_from_the_learned_potential": {"cubic_cell_side_angstrom": 11.004, "positions_angstrom": {"Al": [[5.153, 3.575, 10.397], [5.921, 3.308, 3.008], [9.891, 7.053, 2.173], [6.008, 6.144, 9.062], [0.159, 2.039, 2.658], [4.794, 1.043, 6.179], [10.1, 0.642, 8.431], [2.863, 7.242, 6.092], [3.292, 1.87, 8.523], [1.757, 4.235, 7.069], [7.562, 4.962, 0.665], [7.645, 6.07, 3.412], [0.756, 7.67, 0.768], [1.568, 8.741, 3.656], [10.093, 10.467, 3.401], [10.864, 10.6, 0.519], [10.601, 4.398, 0.958], [4.302, 8.564, 8.634], [3.386, 3.078, 3.691], [0.456, 3.005, 9.458]], "La": [[7.976, 0.983, 5.233], [2.673, 2.138, 0.682], [1.214, 9.386, 8.756], [1.452, 1.126, 5.555], [2.565, 5.673, 9.87], [9.577, 6.744, 9.451], [10.054, 8.31, 5.735], [7.528, 2.597, 8.64], [7.374, 8.513, 1.028], [6.156, 8.305, 5.688], [0.653, 5.184, 4.021], [4.914, 0.102, 3.043], [7.976, 1.259, 1.065], [4.314, 6.406, 2.735], [4.988, 4.694, 6.47]], "O": [[8.814, 9.891, 4.429], [8.976, 2.923, 6.248], [0.253, 0.079, 7.252], [3.907, 4.405, 0.271], [7.97, 8.667, 9.729], [2.618, 5.745, 6.928], [3.496, 10.981, 1.191], [0.905, 3.758, 11.001], [7.014, 1.968, 3.234], [4.502, 7.006, 9.411], [0.862, 7.176, 10.021], [8.31, 6.305, 1.739], [1.159, 3.468, 5.628], [3.201, 3.337, 7.558], [9.563, 10.375, 1.708], [1.528, 7.576, 4.995], [10.351, 5.711, 6.095], [6.763, 3.318, 0.104], [7.321, 0.442, 9.874], [10.365, 10.623, 9.84], [9.933, 2.255, 9.088], [9.167, 4.482, 0.002], [2.716, 4.733, 3.281], [4.281, 6.904, 5.107], [5.005, 8.401, 1.126], [6.499, 7.424, 3.449], [8.503, 0.453, 7.633], [1.224, 9.467, 0.467], [0.329, 1.193, 1.122], [8.282, 4.972, 8.053], [4.482, 2.451, 2.322], [0.336, 8.106, 2.602], [1.734, 1.764, 9.358], [5.598, 4.412, 8.895], [0.641, 10.107, 4.258], [1.829, 2.198, 3.176], [3.15, 8.473, 7.304], [10.6, 8.081, 7.861], [3.143, 9.033, 2.98], [6.708, 10.637, 1.733], [2.565, 7.283, 1.0], [0.168, 5.931, 1.561], [6.625, 4.78, 2.342], [3.494, 0.633, 7.302], [7.019, 6.207, 10.493], [3.756, 1.634, 4.828], [9.358, 6.737, 3.855], [6.062, 2.161, 6.738], [3.396, 9.381, 9.899], [9.88, 7.917, 0.573], [0.742, 4.409, 8.462], [6.11, 6.635, 7.363], [7.472, 5.245, 5.057], [10.405, 3.593, 2.498], [5.733, 10.762, 5.333], [4.417, 2.072, 9.863], [8.029, 8.965, 6.978], [10.157, 1.193, 3.813], [5.671, 9.554, 8.146], [4.922, 3.983, 4.291]], "Ta": [[3.324, 9.13, 0.805], [8.809, 4.747, 6.306], [7.458, 9.968, 8.549]]}}, "structure_relaxed_by_dft": {"cubic_cell_side_angstrom": 11.006, "positions_angstrom": {"Al": [[5.158, 3.578, 10.407], [5.933, 3.314, 3.001], [9.897, 7.066, 2.181], [6.017, 6.145, 9.056], [0.163, 2.042, 2.661], [4.791, 1.032, 6.187], [10.091, 0.646, 8.428], [2.854, 7.241, 6.073], [3.293, 1.864, 8.533], [1.745, 4.226, 7.077], [7.577, 4.974, 0.663], [7.65, 6.08, 3.415], [0.752, 7.675, 0.766], [1.574, 8.748, 3.642], [10.105, 10.468, 3.403], [10.856, 10.601, 0.515], [10.614, 4.413, 0.974], [4.292, 8.556, 8.616], [3.391, 3.082, 3.701], [0.451, 3.004, 9.482]], "La": [[7.976, 0.98, 5.22], [2.682, 2.133, 0.688], [1.215, 9.412, 8.775], [1.46, 1.118, 5.559], [2.565, 5.663, 9.889], [9.586, 6.741, 9.441], [10.085, 8.316, 5.735], [7.521, 2.593, 8.629], [7.371, 8.505, 1.022], [6.174, 8.301, 5.68], [0.653, 5.176, 4.043], [4.903, 0.101, 3.046], [7.955, 1.244, 1.059], [4.324, 6.411, 2.736], [4.965, 4.699, 6.469]], "O": [[8.831, 9.893, 4.438], [8.946, 2.922, 6.245], [0.259, 0.091, 7.257], [3.913, 4.408, 0.287], [7.97, 8.653, 9.72], [2.613, 5.722, 6.87], [3.497, 10.985, 1.18], [0.911, 3.761, 0.015], [7.018, 1.967, 3.228], [4.497, 6.994, 9.386], [0.863, 7.161, 10.031], [8.319, 6.316, 1.745], [1.144, 3.444, 5.642], [3.195, 3.34, 7.582], [9.565, 10.377, 1.713], [1.525, 7.563, 4.963], [10.36, 5.7, 6.123], [6.775, 3.325, 0.108], [7.321, 0.432, 9.872], [10.351, 10.631, 9.84], [9.93, 2.259, 9.09], [9.185, 4.504, 0.009], [2.725, 4.744, 3.327], [4.284, 6.926, 5.096], [5.009, 8.39, 1.097], [6.498, 7.435, 3.435], [8.502, 0.452, 7.629], [1.224, 9.475, 0.447], [0.321, 1.196, 1.121], [8.259, 4.969, 8.053], [4.484, 2.458, 2.329], [0.327, 8.147, 2.588], [1.731, 1.764, 9.372], [5.595, 4.414, 8.901], [0.652, 10.109, 4.271], [1.84, 2.201, 3.165], [3.118, 8.46, 7.304], [10.611, 8.112, 7.868], [3.152, 9.053, 2.971], [6.709, 10.619, 1.763], [2.553, 7.29, 1.015], [0.178, 5.944, 1.584], [6.639, 4.786, 2.336], [3.485, 0.627, 7.307], [7.023, 6.213, 10.494], [3.759, 1.642, 4.839], [9.368, 6.747, 3.866], [6.055, 2.151, 6.754], [3.406, 9.377, 9.89], [9.884, 7.911, 0.566], [0.751, 4.408, 8.486], [6.124, 6.636, 7.357], [7.46, 5.271, 5.057], [10.419, 3.603, 2.513], [5.72, 10.756, 5.331], [4.424, 2.075, 9.869], [8.038, 8.963, 6.969], [10.167, 1.192, 3.815], [5.667, 9.538, 8.135], [4.94, 3.982, 4.29]], "Ta": [[3.324, 9.131, 0.794], [8.797, 4.751, 6.305], [7.455, 9.96, 8.541]]}}, "run_times": ["melt and quench on the learned potential PET-MAD-S 1.6 (with VASP's single points, to correct its pressure), 6 runs (97 to 103 atoms): 3,171 to 7,153 s each on 4 vCPUs (AMD EPYC, Intel Xeon).", "r²SCAN+rVV10 relaxation in VASP, 6 runs (97 to 103 atoms): 354 to 3,062 s each on 16 vCPUs (AMD EPYC, Intel Xeon).", "r²SCAN response to a field in VASP, 4 runs (97 to 103 atoms): 1,240 to 1,854 s each on 16 vCPUs (AMD EPYC).", "r²SCAN+rVV10 force constants in VASP, 4 runs (97 to 103 atoms): 521 to 992 s each on 16 vCPUs (AMD EPYC).", "r²SCAN+rVV10 elastic constants in VASP, 6 runs (97 to 103 atoms): 933 to 2,946 s each on 16 vCPUs (AMD EPYC).", "HSE06 levels in VASP, 4 runs (97 to 103 atoms): 162 to 465 s each on 16 vCPUs (AMD EPYC, Intel Xeon).", "r²SCAN optical spectrum in VASP, 4 runs (97 to 103 atoms): 540 to 735 s each on 16 vCPUs (AMD EPYC, Intel Xeon)."]}